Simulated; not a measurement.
{"formula": "Ba3ZrRu2O9", "space_group": "P6_3/mmc", "property": "electric field gradients and quadrupole couplings", "method": {"name": "r²SCAN", "program": "dft", "known_error": "In our tests on 74 crystals, none a known magnet or with a U, 83 quadrupole couplings lay typically 10% from the measured ones, but small ones can be far off, and in four salts with nearly degenerate d orbitals Fe's Mössbauer splittings were mostly 1.6 to 3 times too large."}, "notes": ["The gradients are for atoms at rest. Vzz is the tensor's principal value of largest size. A coupling is the size of eQVzz/h, for the isotope's tabulated quadrupole moment Q (Stone, IAEA, INDC(NDS)-0833, 2021). A site's number counts its element's sites in the structure's order.", "The gradients are those of the magnetic state, whose order, uneven filling of the orbitals or slight distortion can give a site a gradient or an asymmetry that the structure's symmetry forbids. Where it makes a site's atoms differ, the largest is given. An NQR line leaves out the hyperfine field of that order, which would split it.", "The remaining notes are on the crystal's structure and ground state.", "Without a U, r²SCAN can turn an insulating oxide or halide with moments into a metal.", "r²SCAN can give a metal moments that are too large, or that the real one lacks, and can choose the wrong order."], "caution": "Some of these results are doubtful; see the notes after them.", "structure": {"cell": {"a": 5.804, "c": 14.29}, "sites": [["Ba", "2b", 0, 0, 0.25], ["Ba", "4f", "1/3", "2/3", 0.0922], ["Zr", "2a", 0, 0, 0], ["Ru", "4f", "1/3", "2/3", 0.6637], ["O", "6h", 0.5105, 0.021, 0.25], ["O", "12k", 0.1704, 0.3408, 0.5833]], "relaxed_in": "r²SCAN", "starting_structure": "a measured one from the Crystallography Open Database"}, "values": {"sites": {"Ba1": {"Vzz_1e21_V_per_m2": 1.92, "asymmetry": 0.0, "isotope": "137Ba", "quadrupole_coupling_size_MHz": 11.0, "highest_NQR_line_MHz": 5.48}, "Ba2": {"Vzz_1e21_V_per_m2": 2.75, "asymmetry": 0.0, "isotope": "137Ba", "quadrupole_coupling_size_MHz": 15.7, "highest_NQR_line_MHz": 7.85}, "Zr": {"Vzz_1e21_V_per_m2": 1.36, "asymmetry": 0.0, "isotope": "91Zr", "quadrupole_coupling_size_MHz": 5.78, "highest_NQR_line_MHz": 1.73}, "Ru": {"Vzz_1e21_V_per_m2": 10.6, "asymmetry": 0.0, "isotope": "101Ru", "quadrupole_coupling_size_MHz": 118, "highest_NQR_line_MHz": 35.4}, "O1": {"Vzz_1e21_V_per_m2": -5.92, "asymmetry": 0.29, "Vzz_axis": "at right angles to c", "isotope": "17O", "quadrupole_coupling_size_MHz": 3.66, "highest_NQR_line_MHz": 1.08}, "O2": {"Vzz_1e21_V_per_m2": 5.15, "asymmetry": 0.12, "Vzz_axis": "along its bonds to Ru and Zr", "isotope": "17O", "quadrupole_coupling_size_MHz": 3.19, "highest_NQR_line_MHz": 0.954}}}, "ground_state": {"method": "r²SCAN", "program": "dft", "energy_above_hull_meV_per_atom": 6, "magnetic_order": "ferromagnetic", "kind_of_order_is_decided_in_this_method": false}, "notes_on_the_results": {"notes": ["By Löwdin's projections, O1's p orbital along the axis of Vzz holds 1.71 electrons, and the two across it 1.58 each on average; O2's p orbital along the axis of Vzz holds 1.56 electrons, and the two across it 1.70 each on average. These counts move charge from anions to cations, so they compare only between sites with like neighbours, and to about 0.03 electron. In our tests an imbalance of under 0.2 electron followed the gradient poorly.", "At Ba1, Ba2, Zr and Ru, a coarser mesh of k-points may change the gradient by up to a quarter, or by 0.04 × 10²¹ V/m² where it is small.", "The remaining notes are on the crystal's structure and ground state.", "The magnetic order is undecided, since the lowest states are too close to rank with confidence.", "The Ru ions lie on a symmetry axis and, by a rough count from the net moment, may have their d level partly filled. Uniform strains that split it led to no clearly lower state, but no run started from a Jahn–Teller distortion that alternates from ion to ion. So r²SCAN could have missed a gap that needs such a distortion, or an order of the orbitals or charges.", "The ground state leaves out spin–orbit coupling, which is strong on Ru, and can change or remove the moments, and with them the order and any gap."]}, "run_times": {"this_property": ["r²SCAN single point with electric field gradients, 2 runs (30 atoms, spin-polarised): 22 s (147 k-points) and 45 s (324 k-points) on 16 vCPUs (AMD EPYC).", "r²SCAN single point (30 atoms, 324 k-points, spin-polarised): 57 s on 16 vCPUs (AMD EPYC).", "Together these used 33 vCPU-minutes."]}}